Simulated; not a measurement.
{"formula": "CoSi4", "space_group": "I4/mmm", "property": "orbital make-up of the electronic states", "method": {"name": "r²SCAN, with Löwdin's projections of the states", "program": "our DFT code", "known_error": "In our tests on 61 crystals, our DFT code and VASP agreed within 0.05 eV on a centre and 1 point on a share nine times in ten, but another choice of orbitals often changes a share by 10 to 60% of itself, and typically moves a centre by 0.1 eV, or by 0.3 for an early metal's d and 0.7 for a metal's p."}, "notes": ["Our DFT code projects the states on free atoms' orbitals, made orthogonal by Löwdin's method, and our own script averages over energy, so counts and shares are approximate.", "A shell's centre is the mean energy of the middle 80% of its filled states, over all its element's atoms, and its marks are the means around their 10% and 90% points. Its count includes its share of the bonds, so a formally empty shell has one too.", "Energies are from the Fermi level, and states are counted down to −12 eV, or −17 for Si 3p. A shell may have gaps between its marks, so its centre is a mean and needn't be a level. Weight in a distant band can pull a mark far out, and the centre too.", "Densities of states are of both spins, and are converged to about 5%, except beside narrow peaks and in dips. Those at the Fermi level are averaged over about 0.1 eV, so beside a steep edge they take in its tail.", "The rest of the states lies in shells that aren't named, such as most elements' outer s, or in no orbital, as between the atoms. Most metals' empty p shells aren't projected on, so their neighbours' counts and shares take in part of that weight.", "The remaining notes are on the crystal's structure and ground state.", "r²SCAN puts the magnetic metals Cr, Fe and Co too low in energy beside many of their compounds, so one that has been made can seem unstable, most of all where that element is among its competing phases."], "values": {"filled_shells": {"Co 3d": {"electrons_per_atom": 8.1, "centre_eV": -3.16, "lower_mark_eV": -5.6, "upper_mark_eV": -1.5}, "Si 3p": {"electrons_per_atom": 2.8, "centre_eV": -4.9, "lower_mark_eV": -10.2, "upper_mark_eV": -1.5}}, "states_at_the_fermi_level_per_eV_per_atom": 0.22, "mean_states_per_eV_per_atom_in_ranges_from_the_fermi_level": {"−1.5 to 0 eV": 0.28, "−0.3 to 0 eV": 0.21, "0 to 0.3 eV": 0.26, "0 to 1.5 eV": 0.35}, "shares_at_the_fermi_level_percent": {"Si 3p": 58, "Co 3d": 24, "the rest": 19}, "states_at_the_fermi_level_per_eV_per_atom_of_its_element": {"Co 3d": 0.26, "Si 3p": 0.16}}, "structure": {"cell": {"a": 3.72, "c": 10.063}, "sites": [["Co", "2a", 0, 0, 0], ["Si", "8g", 0, 0.5, 0.1331]], "relaxed_in": "r²SCAN", "starting_structure": "a calculated one from the Open Quantum Materials Database"}, "ground_state": {"method": "r²SCAN", "program": "our DFT code", "energy_above_hull_meV_per_atom": 130, "magnetic_order": "none"}, "notes_on_the_results": {"notes": ["Within 1.5 eV of the Fermi level the density of states, per eV and atom and averaged over about 0.1 eV, is highest (0.48) at +0.90 eV. Within 1.5 eV of the Fermi level it is lowest (0.21) at −0.10 eV."]}, "run_times": {"this_property": ["Our DFT code, r²SCAN single point with density of states (5 atoms, 10×10×10 k-mesh, 19×19×19 k-mesh for the density of states): 20 s on 4 vCPUs (AMD EPYC)."]}}